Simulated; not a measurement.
{"formula": "AlCm3TiS7", "space_group": "P6_3", "property": "relaxed structure and formation energy", "method": {"name": "r²SCAN", "program": "dft", "known_error": "On compounds of Pa to Cm in our tests, with or without rVV10, it missed over 50 measured formation enthalpies by 0.07 to 0.08 eV per atom and 147 volumes by 2.2% on average."}, "notes": ["DFT took every step of the relaxation. No distortion of lower symmetry was looked for, except any that an order of spins or orbitals brings, so the crystal may be unstable against one.", "The values with spin–orbit coupling rest on a further run, with no atom moved and the spins started along c. All the others leave it out. With Pa to Cm we haven't tested the coupling's effect on the formation energy against measurement, and it can differ much between functionals and between programs.", "The hull is built from a list of measured and predicted phases of these elements, in the same method. Most of those were relaxed by a learned potential and then loosely by DFT, which in a few left the potential's cell as it was.", "In our tests the cohesive energies of 22 transition metals missed by 0.4 eV per atom on average, and a compound carries its elements' errors in proportion.", "In our tests the cohesive energies of Th to Cm missed by up to 1 eV per atom.", "The density takes Cm's mass number as 247.", "A label such as S1 counts that element's sites, in the structure's order.", "Our list of phases has no other structure of this formula, so none was compared.", "Nearly all the compounds of Cm from which the hull is built are copies of like elements' compounds, so a missing competing phase is likelier than usual.", "Curium has no stable isotope, so this crystal is radioactive.", "r²SCAN can choose the wrong magnetic order, or give one to a crystal that really has none."], "caution": "Some of these results are doubtful; see the notes after them.", "structure": {"cell": {"a": 9.768, "c": 6.263}, "sites": [["Al", "2b", "1/3", "2/3", 0], ["Cm", "6c", 0.1547, 0.3791, 0.5758], ["Ti", "2a", 0, 0, 0.4094], ["S", "2b", "1/3", "2/3", 0.3571], ["S", "6c", 0.0999, 0.2347, 0.1626], ["S", "6c", 0.0929, 0.5698, 0.8516]], "relaxed_in": "r²SCAN", "before_relaxation": {"source": "a guess, made by putting other elements into another crystal's structure, with its cell estimated from like compounds, by learned potentials and a fit to DFT's volumes", "space_group": "P6_3", "cell": {"a": 9.902, "c": 6.126}, "sites": [["Al", "2b", "1/3", "2/3", 0], ["Cm", "6c", 0.1437, 0.3796, 0.5758], ["Ti", "2a", 0, 0, 0.3992], ["S", "2b", "1/3", "2/3", 0.3624], ["S", "6c", 0.0932, 0.2321, 0.1542], ["S", "6c", 0.0974, 0.5789, 0.8512]]}}, "values": {"formation_energy_eV_per_atom": -1.959, "energy_above_hull_meV_per_atom": 11, "cohesive_energy_eV_per_atom": 5.32, "band_gap_eV": 0.26, "gap_is_direct": false, "least_direct_gap_eV": 0.32, "density_g_per_cm3": 6.68, "volume_Å3_per_atom": 21.57, "magnetic_order": "ferrimagnetic", "kind_of_order_is_decided_in_this_method": false, "net_moment_μB_per_formula_unit": 5.0, "formation_energy_with_spin_orbit_eV_per_atom": -1.941, "band_gap_with_spin_orbit_eV": 0.23, "dimensions_of_bonding": 3, "is_polar": true, "nearest_neighbours_Å": {"Al–S": 2.24, "Ti–S": 2.52, "Cm–S": 2.81}, "neighbours": {"Al": "4 S (1 at 2.24 and 3 at 2.25 Å) [AlS₄ tetrahedron, angles 104 to 114°]", "Cm": "7 S at 2.81 to 3.05 Å and 1 Ti at 3.39 Å", "Ti": "6 S (3 at 2.52 and 3 at 2.55 Å), 2 Ti at 3.13 Å and 3 Cm at 3.39 Å [TiS₆ octahedron, angles 85 to 94°]", "S1": "1 Al at 2.24 Å and 3 Cm at 2.81 Å", "S2": "2 Ti at 2.52 and 2.55 Å (76° apart) and 3 Cm (1 at 2.83, 1 at 2.87 and 1 at 2.91 Å)", "S3": "1 Al at 2.25 Å and 3 Cm (1 at 2.82, 1 at 2.90 and 1 at 3.05 Å)"}, "shortest_distances_of_other_pairs_Å": {"Al–Cm": 3.62}, "lowest_mixture_of_other_formulas": [{"formula": "AlCm3S6", "space_group": "Cmc2_1", "share_of_atoms": 0.833, "formation_energy_eV_per_atom": -2.034, "structure_is_by_analogy": true}, {"formula": "TiS", "space_group": "P-6m2", "share_of_atoms": 0.167, "formation_energy_eV_per_atom": -1.651, "structure_is_from": "the Materials Project"}], "energy_above_that_mixture_meV_per_atom": 11}, "notes_on_the_results": {"notes": ["Through its 4 S, Al shares edges with 3 Cm, and corners with 6 Cm. Through its 7 S, Cm shares a face with 1 Ti, edges with 1 Al, 4 Cm and 1 Ti, and corners with 2 Al, 6 Cm and 1 Ti. Through its 6 S, Ti shares faces with 3 Cm and 2 Ti, edges with 3 Cm, and corners with 3 Cm.", "The formation energy is relative to fcc Al, antiferromagnetic distorted double hcp Cm, ω-Ti (lower in r²SCAN than its usual form) and orthorhombic S₈.", "The relaxed crystal is itself among the listed phases, one built by analogy with a form of Ce₃AlTiS₇.", "The magnetic order is undecided, since the lowest states are too close to rank with confidence.", "The magnetic order is in doubt, since the runs that ranked the orders may have filled the orbitals differently.", "In its magnetic order, a distortion strains the crystal by up to 0.5% and shifts atoms by up to 0.05 Å, which is averaged out in the structure that is given. Before that averaging, 1/3 of Cm has 7 S at 2.82 to 3.04 Å, 1/3 has 7 S at 2.81 to 3.08 Å and 1/3 has 7 S at 2.80 to 3.03 Å.", "The band gap is indirect, from a point near k = (0.05, 0.46, 0.41) to a point near k = (0.04, 0, 0.35). Both edges of the gap belong to the minority spin. The least direct gap within one spin lies at a point near k = (0.16, 0, 0.39). Here k is in the reciprocal axes of the conventional cell.", "Spin–orbit coupling changes the gap by at most a third, and on average narrows the direct gaps by under a third of the least one, so the bands are taken not to be inverted by it.", "Calculated moments can open a gap as narrow as this crystal's in one that is really a metal, as r²SCAN's do in TaSe₂, though a real gap may also be wider."]}, "run_times": {"relaxation_and_ground_state": ["r²SCAN single point (24 atoms, 36 k-points, spin-polarised): 2.7 min on 4 vCPUs (Intel Xeon).", "r²SCAN single point, 39 runs (spin-polarised): from 49 s (24 atoms, 128 k-points, light settings) to 10 min (48 atoms, 64 k-points, light settings) on 16 vCPUs, summing to 2.4 h.", "r²SCAN single point, 2 runs (48 atoms, 144 k-points, spin-polarised): 24 to 38 min each on 32 vCPUs (Intel Xeon).", "r²SCAN relaxation, 5 runs (spin-polarised): from 4.9 min (24 atoms, 96 k-points, 7 steps) to 43 min (48 atoms, 24 k-points, 9 steps) on 16 vCPUs (Intel Xeon), summing to 96 min.", "r²SCAN single point with band energies, 4 runs (24 atoms, spin-polarised): from 65 s (24 k-points, bands at 22 k-points) to 14 min (288 k-points, bands at 103 k-points) on 16 vCPUs (Intel Xeon), summing to 27 min.", "r²SCAN+SOC single point with band energies, 2 runs (24 atoms, 24 k-points): 8.2 min (bands at 22 k-points) and 72 min (with a search for the band edges over many further k-points) on 16 vCPUs (Intel Xeon).", "Together these used 125 vCPU-hours."]}}